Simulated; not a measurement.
{"formula": "LaTa3O9", "space_group": "C2/m", "property": "point defect", "of": {"defect": "interstitial Ta"}, "method": {"name": "r²SCAN supercell at one k-point, searched from several starting structures in PBEsol, corrected for its size, and set against HSE06's band edges", "program": "VASP 6.6.1, with our DFT code for the band edges and the permittivity, and pydefect 0.10.1 for the correction"}, "notes": ["Charges from +5 to +1 were calculated, in a supercell of 78 atoms whose images lie 9.7 Å apart. There, at one mean-value k-point, away from Γ, VASP relaxed 13 defect structures with PBEsol, and then, with r²SCAN, the best at each charge that the defect held. A relaxation stops, often at its first step in the second functional, once it is predicted to gain under 4 meV more in the first or 8 meV in the second, and that gain is counted. One that runs out of steps may have up to 50 meV left. The size correction (after Kumagai and Oba) uses a static permittivity of 58 to 131 by axis.", "Each charge's spin was chosen at a k-point that splits degenerate levels, and in PBEsol unless another came close there, so a higher one may be the true one. Only its likeliest places were calculated, so a lower one may have been missed. Only the nearest neighbours are listed, so longer bonds may be left out. In such a compound of Ta, HSE06's gap may be too wide as well as too narrow, and the levels' depths err with it. The edges' error also passes into the formation energies of charged states, and of those with a shallow or localised carrier.", "The remaining notes are on the crystal's structure and ground state.", "The gap in r²SCAN is typically 20 to 30% too narrow, by our tests."], "caution": "Some of these results are doubtful; see the notes after them.", "structure": {"cell": {"a": 16.651, "b": 5.541, "c": 9.689, "beta": 125.02}, "sites": [["La", "4i", 0.1681, 0, 0.0008], ["Ta", "4i", 0.0846, 0, 0.2518], ["Ta", "4i", 0.2473, 0, 0.734], ["Ta", "4i", 0.424, 0, 0.26], ["O", "2a", 0, 0, 0], ["O", "2d", 0, 0.5, 0.5], ["O", "4i", 0.1656, 0, 0.4963], ["O", "4i", 0.3248, 0, 0.0004], ["O", "8j", 0.0091, 0.2406, 0.7673], ["O", "8j", 0.165, 0.2412, 0.233], ["O", "8j", 0.1734, 0.2495, 0.7703]], "relaxed_in": "r²SCAN", "starting_structure": "a calculated one from the Materials Project"}, "values": {"host_band_gap_eV": 3.79, "stable_charges": [5, 4, 3], "further_charges_may_be_stable": true, "transition_levels": [{"charges": "+5/+4", "above_valence_band_eV": 2.95, "below_conduction_band_eV": 0.84, "kind": "electron localised at the defect"}, {"charges": "+4/+3", "above_valence_band_eV": null, "below_conduction_band_eV": null}], "formation_energy_with_fermi_level_at_valence_band_top_eV": {"+5": -15.61, "+4": -12.65, "+3": null}, "formation_energy_with_fermi_level_in_mid_gap_eV": -6.13, "growth_for_these_energies": {"favours_the_defect": "most", "chemical_potentials_from_elements_at_0_K_eV": {"Ta": 0.0}, "in_equilibrium_with": ["the phases into which the crystal would decompose, in its place", "elemental Ta"]}, "opposite_growth": {"chemical_potentials_from_elements_at_0_K_eV": {"Ta": -8.19}, "in_equilibrium_with": ["the phases into which the crystal would decompose, in its place", "O₂ gas at 1000 K and 1 bar", "solid LaTa₇O₁₉ from the Materials Project", "solid LaTaO₄ from the Materials Project"], "adds_to_formation_energy_eV": 8.19}, "unpaired_electrons": {"+5": 0, "+4": 1}, "capture_of_a_carrier": {"charge_before": 4, "captures": "hole", "zero_phonon_line_eV": 2.95, "relaxation_energy_eV": 0.83, "mean_phonon_energy_meV": 64, "huang_rhys_factor": 12.9, "classical_barrier_to_nonradiative_capture_eV": 1.35, "emission_peak_if_radiative_eV": 2.12, "emission_width_at_300_K_eV": 0.59}}, "ground_state": {"method": "r²SCAN", "program": "our DFT code", "energy_above_hull_meV_per_atom": 16, "magnetic_order": "none"}, "notes_on_the_results": {"notes": ["Aligned by the mean electrostatic potential, HSE06's valence-band top lies 0.70 eV below r²SCAN's, and its conduction-band bottom 0.26 eV above r²SCAN's, whose gap is 2.83 eV with the supercell's settings. These values leave out spin–orbit coupling, which narrows the ground state's gap by 0.05 eV. Unless it is said below, a deep level stays put while those edges move, so its depth changes by that edge's shift.", "At the level (+5/+4) the electron is localised on a single Ta (one with 7 O neighbours). Its energy is taken from the orbital that it fills, in the distorted cell with that orbital empty, since r²SCAN would spread it out, and moves with the conduction-band bottom from r²SCAN to HSE06. The level (+4/+3) isn't given: a further electron may well be held like the one before it, but this method can't show how deeply. It isn't known whether the defect can turn negative.", "At a charge of +5, it has 7 O at 2.01 to 2.22 Å. At a charge of +4 the defect has the localised electron. 81% of its orbital is on one Ta. The Ta's 7 bonds to O, of 2.01 to 2.22 Å, change by between −0.03 and +0.12 Å.", "These energies put the crystal 8 meV per atom above its competing phases of other formulas, which is within the functional's error, so it is taken as level with them, which narrows the chemical potentials' range or fixes them.", "At a charge of +4 the defect can capture a hole from the valence-band top, which frees 2.95 eV. The atoms then move, by 2.5 amu^½ Å in mass-weighted distance, and give 0.83 eV to phonons, so the emission peaks at 2.12 eV. Of that relaxation, 0.34 eV is the correction for the cell's size, mostly for the ions' polarisation beyond it. The motion and its forces are only those within the cell. By the forces that set off that motion, the phonons' mean energy is 64 meV, and so the Huang–Rhys factor is 13. That makes the band 0.55 eV wide at half its height in the cold, and 0.59 eV at 300 K. The two states' parabolas cross 1.3 eV up, which is the classical barrier to capture without light. Any error in HSE06's gap passes into these energies. Stiff modes rule the phonons' mean energy, so the Huang–Rhys factor is a lower bound. This isn't the light of a transition within Ta's own d or f shells, which wasn't calculated. The hole is taken from its band's edge, though by this method it first traps itself in this crystal, by 0.82 eV, which would lower the zero-phonon line by as much. In our tests in GaN, this method's emission peaks were 0.15 to 0.9 eV too low.", "Where Ta has a partly filled d or f shell, its levels are less sure, since r²SCAN misplaces such a shell. At a charge of +2 a state with three unpaired electrons lay lowest in PBEsol, but had some of its charge in a band. So the one that was kept, with one unpaired electron, may be an excited state, and that charge more stable than it seems. At a charge of +5 the correction for the cell's size is 1.2 eV. It takes the charge as a point, and hasn't been tested here at so high a charge, so what rests on that state is less sure than usual.", "These further numbers aren't settled. A state at a charge of +3 isn't counted, since this method can't put a further, loosely held electron on the same footing as the trapped first one. If it is counted, then by r²SCAN's own states, at +5, +4, +3, +2 and +1, without the trapped one, (+2/+1) lies 0.01 eV inside the conduction band, (+3/+2) lies 0.03 eV inside the conduction band and (+4/+3) lies 1.01 eV inside the conduction band. A carrier in a wide orbital is counted from its band edge there, and moves with it from r²SCAN to HSE06. The energy of so spread an electron depends on the cell. At its one k-point, the perfect crystal's lowest empty level lies 0.35 eV above the conduction-band bottom.", "Whether a charge more negative than +3 is stable isn't known, since that turns on an energy that this method can't give.", "These numbers aren't settled, and are only for information. With the Fermi level at the valence-band top, the formation energy came out at −8.88 eV or less at a charge of +3, −5.09 eV or less at +2, −1.31 eV or less at +1 and 2.48 eV or less at 0. A bound isn't a run's energy, but that of the next charge with a weakly bound carrier added.", "O₂ is taken as no richer than at 1000 K and 1 bar, and all else is at 0 K. With the Fermi level less than 3.16 eV above the valence-band top its energy is below zero, so it would form until it had pushed the Fermi level back.", "The remaining notes are on the crystal's structure and ground state.", "The crystal lies 16 meV per atom above another structure of this formula, one built by analogy with a form of PrTa₃O₉, in space group P2_1/m.", "Another structure of this formula, a measured one (COD 1540895) in space group Pnma, lies 12 meV per atom below the crystal."], "on_the_method": {"known_error": "This sort of defect wasn't checked systematically, but donors' levels deeper than 0.1 eV were 0.4 eV from measured ones on average, and anion vacancies' 0.6 eV; formation energies were 0.5 eV off for Schottky and Frenkel pairs, nearly all in halides, and a like calculation of neutral oxygen vacancies was 0.8 eV off."}}, "run_times": {"this_property": ["Our DFT code, r²SCAN single point (26 atoms, 36 k-points): 16 s on 4 vCPUs (AMD EPYC).", "Our DFT code, HSE06 single point with band energies (26 atoms, 36 k-points, bands at 4 k-points): 4.8 min on 16 vCPUs (AMD EPYC).", "Our DFT code, r²SCAN single point with band energies (26 atoms, 72 k-points, bands at 4 k-points): 10 s on 16 vCPUs (AMD EPYC).", "Our DFT code, r²SCAN DFPT Γ-point phonons, permittivity and Born charges with their ground state (26 atoms, 36 k-points, further k-points of its own for the field's response): 1.9 min on 16 vCPUs (AMD EPYC).", "Our DFT code, r²SCAN DFPT Γ-point phonons with their ground state (26 atoms, 108 k-points): 2.4 min on 16 vCPUs (AMD EPYC).", "pydefect, finite-size charge corrections, 25 runs: 2 to 6 s each on 4 vCPUs, summing to 68 s.", "Its runs, timed or not, include those on the perfect crystal, and any on an element, but not those behind its hull of competing phases."]}}